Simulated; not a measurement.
{"formula": "CaPd2Ge2", "space_group": "I4/mmm", "property": "surface energy and work function", "of": {"face": "(1 0 1)", "terminations": ["Ca, with Pd at 0.99 Å beneath it as cut", "Pd, with Ge at 0.50 Å beneath it as cut"]}, "method": {"name": "r²SCAN on a slab", "program": "dft", "known_error": "In our r²SCAN tests, work functions were 0.2 eV too low on average and up to 0.7 (37 faces of 16 crystals), and five elements' mean surface energies within 21% of measurement; compounds' are untested."}, "notes": ["The surface stress is rough: in our test on one face of a metal, it went from 0.8 to 1.9 N/m with the mesh and the thickness.", "The cut breaks 16.9 Ca–Ge (3.29 Å), 16.9 Ca–Pd (3.33 Å), 8.4 Pd–Ge (2.50 Å) and 8.4 Pd–Pd (3.04 Å) bonds per nm², for the two new faces together.", "The slab's two sides differ, so its energy and stress are their means, and any pair of numbers is in the order of the terminations.", "The slab is bare and stoichiometric. A learned potential (PET-OMat) chose its cut and starting positions, from which r²SCAN relaxed it, with its middle held. A reconstruction may have been missed, and no other thickness was tried."], "caution": "The crystal's structure or ground state is in some doubt; see the notes after the results.", "structure": {"cell": {"a": 4.294, "c": 10.165}, "sites": [["Ca", "2a", 0, 0, 0], ["Pd", "4d", 0, 0.5, 0.25], ["Ge", "4e", 0, 0, 0.3766]], "relaxed_in": "r²SCAN", "starting_structure": "a calculated one from the Materials Project", "slab": {"atoms": 20, "thickness_A": 15.8, "surface_cell": {"a": 4.29, "b": 5.92, "gamma": 111.3}}}, "values": {"mean_surface_energy_J_per_m2": 1.08, "work_function_eV": [2.44, 4.8], "mean_tensile_surface_stress_averaged_over_directions_N_per_m": 0.5, "outer_atoms_move_out_from_slab_middle_A": [{"Ca": -0.34}, {"Pd": -0.38}]}, "ground_state": {"method": "r²SCAN", "program": "dft", "energy_above_hull_meV_per_atom": 0, "magnetic_order": "none"}, "notes_on_the_results": {"notes": ["Another cut of this face gives 1.06 J/m².", "The remaining notes are on the crystal's structure and ground state.", "Learned potentials relaxed some other structures of this formula and put them higher, and DFT didn't calculate them, so one may still be lower."]}, "run_times": {"this_property": ["The learned potential PET-OMat, first guess at the structure, which DFT may not use (5 atoms): 8 s on 4 vCPUs (AMD EPYC).", "The learned potential PET-OMat, screening and relaxations of candidate slabs, 3 runs (at most 112 atoms): from 28 s (1 face) to 3.0 min (13 faces) on 16 vCPUs, summing to 4.4 min.", "r²SCAN relaxation in a fixed cell, 5 runs (cell with vacuum): from 16 s (15 atoms, 81 k-points, 4 steps) to 59 s (40 atoms, 36 k-points, 4 steps) on 16 vCPUs (AMD EPYC), summing to 3.7 min.", "r²SCAN single point, 6 runs: from 22 s (10 atoms, 1,053 k-points) to 75 s (30 atoms, 91 k-points, cell with vacuum) on 16 vCPUs (AMD EPYC), summing to 4.9 min.", "r²SCAN single point, 4 runs: from 16 s (5 atoms, 13×13×13 k-mesh) to 61 s (5 atoms, 2,275 k-points) on 4 vCPUs (AMD EPYC), summing to 2.9 min.", "Together these used 3.7 vCPU-hours.", "These runs were for 5 cuts of its faces together."]}}